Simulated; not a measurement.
{"formula": "CoNb4Te4", "space_group": "Pbam", "property": "orbital make-up of the electronic states", "method": {"name": "r²SCAN+rVV10, with Löwdin's projections of the states", "program": "our DFT code", "known_error": "In our tests on 61 crystals, our DFT code and VASP agreed within 0.05 eV on a centre and 1 point on a share nine times in ten, but another choice of orbitals often changes a share by 10 to 60% of itself, and typically moves a centre by 0.1 eV, or by 0.3 for an early metal's d and 0.7 for a metal's p."}, "notes": ["Our DFT code projects the states on free atoms' orbitals, made orthogonal by Löwdin's method, and our own script averages over energy, so counts and shares are approximate.", "A shell's centre is the mean energy of the middle 80% of its filled states, over all its element's atoms, and its marks are the means around their 10% and 90% points. Its count includes its share of the bonds, so a formally empty shell has one too.", "Energies are from the Fermi level, and states are counted down to −12 eV, or −17 for Nb 4d, Te 5s and Te 5p. A shell may have gaps between its marks, so its centre is a mean and needn't be a level. Weight in a distant band can pull a mark far out, and the centre too.", "Densities of states are of both spins, and are converged to about 5%, except beside narrow peaks and in dips. Those at the Fermi level are averaged over about 0.1 eV, so beside a steep edge they take in its tail.", "The rest of the states lies in shells that aren't named, such as most elements' outer s, or in no orbital, as between the atoms. Most metals' empty p shells aren't projected on, so their neighbours' counts and shares take in part of that weight.", "These states are calculated without spin–orbit coupling, which would split Te 5p.", "The remaining notes are on the crystal's structure and ground state.", "r²SCAN+rVV10 can give a metal moments that are too large, or that the real one lacks, and can choose the wrong order."], "structure": {"cell": {"a": 10.575, "b": 18.343, "c": 4.823}, "sites": [["Co", "4e", 0, 0, 0.25], ["Nb", "4g", 0.0649, 0.1204, 0], ["Nb", "4g", 0.2108, 0.964, 0], ["Nb", "4h", 0.1031, 0.8892, 0.5], ["Nb", "4h", 0.1942, 0.06, 0.5], ["Te", "4g", 0.1673, 0.6022, 0], ["Te", "4g", 0.1746, 0.8114, 0], ["Te", "4h", 0.1069, 0.2065, 0.5], ["Te", "4h", 0.142, 0.4365, 0.5]], "relaxed_in": "r²SCAN+rVV10", "starting_structure": "a calculated one from the Materials Cloud three-dimensional crystals database, as copied in the data set Massive Atomic Diversity"}, "values": {"filled_shells": {"Co 3d": {"electrons_per_atom": 7.6, "centre_eV": -2.77, "lower_mark_eV": -4.1, "upper_mark_eV": -1.0}, "Nb 4d": {"electrons_per_atom": 4.3, "centre_eV": -2.41, "lower_mark_eV": -5.4, "upper_mark_eV": -0.5}, "Te 5s": {"electrons_per_atom": 1.8, "centre_eV": -11.29, "lower_mark_eV": -11.9, "upper_mark_eV": -7.2}, "Te 5p": {"electrons_per_atom": 4.3, "centre_eV": -2.87, "lower_mark_eV": -4.7, "upper_mark_eV": -0.9}}, "states_at_the_fermi_level_per_eV_per_atom": 0.48, "mean_states_per_eV_per_atom_in_ranges_from_the_fermi_level": {"−1.5 to 0 eV": 0.84, "−0.3 to 0 eV": 0.54, "0 to 0.3 eV": 0.57, "0 to 1.5 eV": 0.58}, "shares_at_the_fermi_level_percent": {"Nb 4d": 67, "Co 3d": 15, "Te 5p": 14, "the rest": 3}, "states_at_the_fermi_level_per_eV_per_atom_of_its_element": {"Co 3d": 0.67, "Nb 4d": 0.72, "Te 5s": 0.005, "Te 5p": 0.15}}, "ground_state": {"method": "r²SCAN+rVV10", "program": "our DFT code", "energy_above_hull_meV_per_atom": 0, "magnetic_order": "antiferromagnetic"}, "notes_on_the_results": {"notes": ["Within 1.5 eV of the Fermi level the density of states, per eV and atom and averaged over about 0.1 eV, is highest (1.23) at −1.30 eV. Within 1.5 eV of the Fermi level it is lowest (0.41) at +1.00 eV."]}, "run_times": {"this_property": ["Our DFT code, r²SCAN+rVV10 single point with density of states (36 atoms, 96 k-points, 392-point k-mesh for the density of states, spin-polarised): 39 min on 16 vCPUs (AMD EPYC)."]}}